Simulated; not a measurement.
{"material": "LaZn₄ on AlN(000-1)", "family": "contacts to nitride semiconductors", "design": {"semiconductor": "AlN", "face": "(000-1)", "contact": "LaZn4"}, "name": "LaZn₄ on AlN(000-1)", "semiconductor": "AlN", "semiconductor_face": "(000-1)", "contact": "LaZn4", "contact_structure": "relaxed from COD 2018489", "contact_space_group": "Cmcm", "spin": "none, so any magnetic order is left out", "terminating_element": null, "segregated_element": null, "method": "Periodic cells of alternating semiconductor and contact, each with two interfaces and its own orientation of the contact, which takes the strain. The learned potential PET-MAD chose each cell's endings and arrangement. Our DFT code then relaxed all but the semiconductor's middle in r²SCAN (PAW, 480 eV). A barrier joins r²SCAN's Fermi level to the bulk's HSE06 band edges through the electrostatic potential in that middle, with spin–orbit coupling in the valence edge. It is the named face's, and the interface energy is the mean of that face's and the opposite one's. The interface energy is against the bulk semiconductor and the strained contact, whose strain energy is the learned potential's, at the chemical potentials given, which are in the middle of any range that is left free, and against the pure element for any added atoms. That with no reservoir has each cell at the potentials that favour it least, of those that the two crystals allow. A relaxation has settled once its forces are under 0.12 eV/Å and the next step promises under 0.03 eV, or once they are under 0.35 eV/Å and two steps have gained under 0.03 eV.", "check_against_measurements": {"summary": "This method failed its comparison with measurements on such contacts. Against published electron barriers of 13 contacts on GaN and AlN, it was 1.16 eV off (root mean square), though studies of n-type and p-type layers differ by more than that among themselves. Within one study, the difference between two contacts was 1.00 eV off, which is worse than the 0.42 eV of predicting none. AlGaN₂, BN, most compounds and interface energies are unchecked. That comparison came before the search was made to favour stoichiometric faces, and a rerun of most of its cases was still worse than predicting none. The calculated gaps of GaN and AlN are 3.15 and 5.61 eV, against a measured 3.43 (Liu et al., MRS Proceedings) and 6.02 (Physical Review B 82, 075208, 2010). So these values are this method's, and aren't known to be a real contact's.", "properties": {}}, "notes": ["with one cell, the barrier is that of the arrangement found, and another search could give a different one", "on this polar face the barrier is rough, as the potential's slope in the semiconductor's middle is followed in a straight line to the face", "every interface is clean and at 0 K; the search lets the outer 3 to 4 Å of each crystal mix, which for a reactive metal can take up most or all of the contact, as that may be only 11 Å thick", "the search is short and can miss the lowest arrangement, and the barriers have no image lowering or band bending", "the k-mesh is shifted to leave out the zone's centre, so states at a band's very edge aren't sampled; a negative barrier means that the Fermi level lies in the band, and its size is rough", "VASP supplied the band edges' small steps from the k-mesh to the true extrema, and the spin–orbit shift", "in choosing the cells, any more or less N than a stoichiometric face has was priced at whichever end of the semiconductor's range of chemical potentials favours it least", "the search could add or remove outer atoms, so the element that meets the contact needn't be the one that usually ends this face"], "electron_barrier_eV": 2.97, "hole_barrier_eV": 2.64, "hse06_band_gap_eV": 5.61, "interface_energy_J_per_m2": 1.57, "interface_energy_with_no_reservoir_J_per_m2": 1.57, "values_are": "means over the cells", "cells_without_a_result": 0, "barrier_standard_error_eV": 0.27, "barrier_standard_error_is": "from the 0.27 eV by which such a contact's cells usually scatter", "chemical_potentials_against_the_elements_eV": {"Al": -1.63, "N": -1.63, "La": -0.94, "Zn": -0.23}, "cells": [{"contact_face": "(001)", "contact_strains_percent": [5.3, -1.1], "area_angstrom2": 33.4, "formula": "Al36La5N36Zn20", "electron_barrier_eV": 2.97, "hole_barrier_eV": 2.64, "interface_energy_J_per_m2": 1.57, "rough_electron_barrier_at_the_opposite_face_eV": 2.23, "k_mesh": [6, 6, 1], "largest_force_eV_per_angstrom": 0.062, "relaxation_settled": true, "thickest_mixed_layer_angstrom": 0.0, "contact_atoms": 25, "contact_atoms_over_3.6_angstrom_from_the_semiconductors": 17, "structure_from_the_learned_potential": {"lattice_angstrom": [[6.212, 0.0, 0.0], [3.106, 5.38, 0.0], [-1.501, 1.236, 37.066]], "species": ["Zn", "Zn", "Zn", "La", "Zn", "Zn", "Zn", "Al", "Al", "Al", "Al", "N", "N", "N", "N", "Al", "Al", "Al", "Al", "N", "N", "N", "N", "Al", "Al", "Al", "Al", "N", "N", "N", "N", "Al", "Al", "Al", "Al", "N", "N", "N", "N", "Al", "Al", "Al", "Al", "N", "N", "N", "N", "Al", "Al", "Al", "Al", "N", "N", "N", "N", "Al", "Al", "Al", "Al", "N", "N", "N", "N", "Al", "Al", "Al", "Al", "N", "N", "N", "N", "Al", "Al", "Al", "Al", "N", "N", "N", "N", "Zn", "La", "Zn", "Zn", "Zn", "La", "Zn", "Zn", "Zn", "Zn", "Zn", "La", "Zn", "Zn", "Zn", "Zn", "La", "Zn"], "cartesian_positions_angstrom": [[6.494, 3.656, -14.855], [2.832, 3.666, -14.846], [4.668, 2.611, -13.425], [1.564, 0.832, -13.191], [4.671, 0.374, -12.597], [2.825, 3.671, -12.298], [6.52, 3.672, -12.305], [4.659, 2.701, -10.287], [6.243, 5.372, -10.264], [9.291, 5.374, -10.262], [1.554, 2.681, -10.211], [1.554, 0.874, -9.725], [4.66, 0.925, -9.655], [6.204, 3.582, -9.638], [3.114, 3.583, -9.636], [1.553, 0.889, -7.758], [4.659, 0.908, -7.736], [3.112, 3.585, -7.723], [6.206, 3.585, -7.723], [1.553, 2.68, -7.189], [3.105, 0.004, -7.185], [6.214, 0.004, -7.185], [4.659, 2.691, -7.16], [0.002, 0.002, -5.263], [7.766, 2.686, -5.264], [6.212, 5.381, -5.263], [4.66, 2.689, -5.252], [4.659, 0.894, -4.691], [6.215, 3.587, -4.693], [1.553, 0.895, -4.691], [3.103, 3.587, -4.693], [4.659, 0.897, -2.781], [6.212, 3.586, -2.781], [1.553, 0.897, -2.781], [3.106, 3.586, -2.781], [0.0, 0.0, -2.193], [7.765, 2.69, -2.193], [6.212, 5.38, -2.193], [4.659, 2.69, -2.193], [0.0, 0.0, -0.294], [7.765, 2.69, -0.294], [6.212, 5.38, -0.294], [4.659, 2.69, -0.294], [4.659, 0.897, 0.294], [6.212, 3.586, 0.294], [1.553, 0.897, 0.294], [3.106, 3.586, 0.294], [4.659, 0.897, 2.193], [6.212, 3.586, 2.193], [1.553, 0.897, 2.193], [3.106, 3.586, 2.193], [0.0, 0.0, 2.781], [7.765, 2.69, 2.781], [6.212, 5.38, 2.781], [4.659, 2.69, 2.781], [0.001, 0.002, 4.674], [7.766, 2.69, 4.68], [6.212, 5.377, 4.676], [4.66, 2.69, 4.679], [4.658, 0.894, 5.279], [6.212, 3.585, 5.278], [1.554, 0.893, 5.279], [3.107, 3.592, 5.273], [3.108, 3.598, 7.16], [1.558, 0.893, 7.172], [6.211, 3.582, 7.171], [4.652, 0.893, 7.171], [1.564, 2.688, 7.748], [4.65, 2.686, 7.756], [6.212, 5.371, 7.79], [6.21, 0.013, 7.796], [1.584, 2.703, 9.618], [4.638, 2.7, 9.631], [6.206, 5.32, 9.689], [6.212, 0.004, 9.688], [3.108, 3.607, 10.228], [6.217, 3.514, 10.267], [1.569, 0.924, 10.344], [4.638, 0.92, 10.357], [3.221, 0.961, 12.111], [6.283, 1.946, 12.18], [3.147, 3.616, 12.211], [4.937, 4.752, 13.786], [7.611, 4.751, 13.809], [3.172, 2.283, 15.02], [6.277, 0.595, 15.174], [6.273, 3.128, 15.201], [4.947, 4.815, 16.599], [7.607, 4.814, 16.6], [3.171, 3.629, 18.007], [6.281, 1.958, 18.038], [3.173, 1.079, 18.026], [4.913, 4.825, 19.458], [7.638, 4.827, 19.457], [6.278, 3.184, 20.868], [3.17, 2.283, 20.93], [6.269, 0.668, 20.943]]}, "structure_relaxed_in_r2scan": {"lattice_angstrom": [[6.212, 0.0, 0.0], [3.106, 5.38, 0.0], [-1.533, 1.174, 37.389]], "species": ["Zn", "Zn", "Zn", "La", "Zn", "Zn", "Zn", "Al", "Al", "Al", "Al", "N", "N", "N", "N", "Al", "Al", "Al", "Al", "N", "N", "N", "N", "Al", "Al", "Al", "Al", "N", "N", "N", "N", "Al", "Al", "Al", "Al", "N", "N", "N", "N", "Al", "Al", "Al", "Al", "N", "N", "N", "N", "Al", "Al", "Al", "Al", "N", "N", "N", "N", "Al", "Al", "Al", "Al", "N", "N", "N", "N", "Al", "Al", "Al", "Al", "N", "N", "N", "N", "Al", "Al", "Al", "Al", "N", "N", "N", "N", "Zn", "La", "Zn", "Zn", "Zn", "La", "Zn", "Zn", "Zn", "Zn", "Zn", "La", "Zn", "Zn", "Zn", "Zn", "La", "Zn"], "cartesian_positions_angstrom": [[6.478, 3.65, -14.963], [2.873, 3.659, -14.955], [4.673, 2.613, -13.457], [1.562, 0.826, -13.414], [4.677, 0.375, -12.68], [2.822, 3.664, -12.369], [6.508, 3.685, -12.371], [4.657, 2.7, -10.315], [6.24, 5.374, -10.301], [9.287, 5.376, -10.298], [1.556, 2.693, -10.25], [1.552, 0.881, -9.728], [4.657, 0.92, -9.66], [6.204, 3.583, -9.645], [3.115, 3.588, -9.641], [1.552, 0.889, -7.784], [4.658, 0.906, -7.76], [3.112, 3.586, -7.745], [6.206, 3.585, -7.748], [1.553, 2.681, -7.182], [3.104, 0.004, -7.179], [6.213, 0.005, -7.178], [4.659, 2.69, -7.158], [0.001, 0.002, -5.271], [7.765, 2.686, -5.273], [6.211, 5.381, -5.272], [4.659, 2.69, -5.262], [4.658, 0.895, -4.683], [6.214, 3.587, -4.686], [1.553, 0.896, -4.683], [3.104, 3.587, -4.686], [4.659, 0.897, -2.781], [6.212, 3.586, -2.781], [1.553, 0.897, -2.781], [3.106, 3.586, -2.781], [0.0, 0.0, -2.193], [7.765, 2.69, -2.193], [6.212, 5.38, -2.193], [4.659, 2.69, -2.193], [0.0, 0.0, -0.294], [7.765, 2.69, -0.294], [6.212, 5.38, -0.294], [4.659, 2.69, -0.294], [4.659, 0.897, 0.294], [6.212, 3.586, 0.294], [1.553, 0.897, 0.294], [3.106, 3.586, 0.294], [4.659, 0.897, 2.193], [6.212, 3.586, 2.193], [1.553, 0.897, 2.193], [3.106, 3.586, 2.193], [0.0, 0.0, 2.781], [7.765, 2.69, 2.781], [6.212, 5.38, 2.781], [4.659, 2.69, 2.781], [-0.0, 0.003, 4.68], [7.765, 2.69, 4.687], [6.211, 5.377, 4.682], [4.658, 2.69, 4.686], [4.656, 0.894, 5.269], [6.211, 3.586, 5.271], [1.554, 0.893, 5.27], [3.107, 3.593, 5.264], [3.109, 3.6, 7.164], [1.558, 0.892, 7.175], [6.211, 3.582, 7.177], [4.651, 0.893, 7.173], [1.565, 2.688, 7.724], [4.649, 2.685, 7.737], [6.211, 5.372, 7.778], [6.208, 0.016, 7.776], [1.592, 2.704, 9.608], [4.633, 2.7, 9.631], [6.202, 5.322, 9.696], [6.207, 0.004, 9.692], [3.109, 3.61, 10.21], [6.22, 3.511, 10.224], [1.567, 0.927, 10.308], [4.634, 0.921, 10.337], [3.274, 0.943, 12.142], [6.317, 1.973, 12.188], [3.175, 3.568, 12.229], [4.941, 4.758, 13.784], [7.681, 4.751, 13.808], [3.195, 2.288, 15.072], [6.302, 0.659, 15.171], [6.303, 3.186, 15.219], [4.932, 4.827, 16.599], [7.641, 4.839, 16.61], [3.164, 3.615, 18.087], [6.267, 1.961, 18.068], [3.159, 1.017, 18.121], [4.884, 4.838, 19.61], [7.641, 4.817, 19.576], [6.258, 3.208, 20.97], [3.15, 2.278, 21.102], [6.259, 0.681, 21.057]]}}], "run_times": ["structure search with the learned potential PET-MAD (97 atoms): 693 s on 16 vCPUs (AMD EPYC).", "r²SCAN relaxation in our DFT code (97 atoms): 763 s on 16 vCPUs (Intel Xeon).", "r²SCAN single point in our DFT code (97 atoms): 389 s on 16 vCPUs (Intel Xeon)."]}